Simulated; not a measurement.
{"material": "amorphous Si₀.₈Hf₀.₂O₁.₇₁N₀.₁₉ on 3C-SiC", "family": "amorphous insulators on silicon, germanium and other cubic channels", "design": {"channel": "3C-SiC", "host": "Si", "guest": "Hf", "share": 0.2, "nitrogen": 0.1}, "what": "one periodic stack of amorphous Si₀.₈Hf₀.₂O₁.₇₁N₀.₁₉ and 3C-SiC(001), with two interfaces", "formula": "Hf6C60N8O68Si94", "method": "A stack is periodic, with two abrupt interfaces on 3C-SiC(001), and has no native oxide, interlayer, hydrogen or fixed charge. Both of the channel's faces end in Si. The insulator has just enough extra anions to take the electrons of the faces' cut bonds. The insulator was melted and quenched between the faces by the learned potential PET-MAD, with every mass set to 25 u, under restraints that keep the channel whole, its back bonds free of anions, the anions apart and the film unpolarised. Then r²SCAN relaxed it for up to about eight steps at one k-point, with the channel's inner planes held, and lined up the two sides by the potentials at their atoms. The insulator's edges are medians over 6 cells of the glass alone, which PET-MAD quenched and r²SCAN relaxed. They are from PBE0 with 1/ε∞ of exact exchange, in one snapshot of PET-MAD's zero-point and 300 K vibrations. The channel's edges are HSE06's at r²SCAN's lattice, with the valence edge raised as spin–orbit coupling raises r²SCAN's. The code is our DFT code, but for the channel's lattice and spin–orbit shift and the glass's ε∞, which are VASP's.", "check_against_measurements": {"summary": "This method failed its check, against internal photoemission from one group on 12 channels and photoemission from seven groups on silicon. Between channels, a change in the insulator's conduction edge over the channel's valence edge was 0.68 eV off (root mean square), where 0.5 was allowed and predicting no change gives 0.70. A change of insulator was 0.69 eV off for electrons, against 0.64, and 0.87 for holes, against 0.92. Without silica, both were about twice as far off as predicting no change. Against internal photoemission, the conduction edges of insulators other than silica lay 0.5 eV too low on silicon, on average, and 0.5 eV too high on germanium. Barriers for holes were 0.7 eV too high on average, and Al₂O₃'s and HfO₂'s on silicon 0.9 to 2.3 eV too high. Nine of the alloy channels weren't compared, SiGe among them. The channel's gap, which the barrier for electrons subtracts, is unchecked, as are the density, the permittivity and the bonds.", "properties": {}}, "caveats": ["The potential feels no long-range field, and it sets where the ions near the interface end up, and so the interface's dipole. Melting eight pairs again in r²SCAN moved their mean barriers by up to 0.7 eV, and the standard errors leave that out.", "A stack has a gap if r²SCAN gives it over 0.3 eV at its one k-point. The others are averaged in, and the mean is unsound if they are the majority.", "By our own rule, a cell is partly crystallised if its cations' strongest Bragg peak is over half a perfect crystal's. Glassy ones have 0.15 to 0.4 of it, and some lie between.", "The hybrid's gaps of these glasses can miss those of real films by about 2 eV either way. Silica's is 9.9 eV against a measured 8.9 (Afanas'ev and Stesmans, 2000)."], "against_photoemission": "This very pair wasn't compared. In the check's SiO₂ on 3C-SiC, the insulator's conduction edge over the channel's valence edge is within 0.1 eV of one group's measured value, and the barrier for holes is 1.09 eV above what follows from that group's gap of the insulator. Nitrogen moves the valence edge, and this design may miss by another amount.", "this_stack": {"electron_barrier_ev": 3.783, "hole_barrier_ev": 1.556, "r2scan_gap_at_one_k_point_ev": 0.026}, "mean_of_all_stacks": {"electron_barrier_ev": 3.14, "hole_barrier_ev": 2.196, "percent_with_a_gap": 80.0}, "partly_crystallised": false, "strongest_bragg_peak_of_the_cations": 0.267, "mean_atom_of_the_channel_faces": {"bonds_to_insulator_anions": 1.85, "bonds_to_insulator_cations": 0.0, "bonds_along_the_face": 0.1, "share_with_under_four_bonds": 0.05}, "largest_force_left_ev_angstrom": 0.101, "quench_ps": 13.8, "structure_from_learned_potential": {"lattice_angstrom": [[8.708, 4.354, 0.0], [-4.354, 8.708, 0.0], [0.0, 0.0, 30.296]], "sites_fractional": [["Si", 0.0238, 0.0187, 0.4314], ["Si", 0.3118, 0.103, 0.4285], ["Si", 0.2254, 0.4099, 0.4276], ["Si", 0.506, 0.501, 0.4302], ["Si", 0.3735, 0.7956, 0.4339], ["Si", 0.6675, 0.8756, 0.4371], ["Si", 0.5958, 0.1964, 0.4299], ["Si", 0.88, 0.2927, 0.4303], ["Si", 0.7951, 0.5972, 0.4304], ["Si", 0.0874, 0.7006, 0.4334], ["C", 0.2519, 0.2538, 0.3951], ["C", 0.3459, 0.9472, 0.3949], ["C", 0.4418, 0.6494, 0.3967], ["C", 0.5497, 0.3493, 0.3948], ["C", 0.6492, 0.04, 0.3987], ["C", 0.741, 0.747, 0.3963], ["C", 0.846, 0.4472, 0.3953], ["C", 0.9513, 0.1535, 0.3944], ["C", 0.0447, 0.8536, 0.3975], ["C", 0.146, 0.5514, 0.3971], ["Si", 0.0991, 0.2025, 0.3586], ["Si", 0.1964, 0.8996, 0.3594], ["Si", 0.2987, 0.6002, 0.359], ["Si", 0.4028, 0.3018, 0.3581], ["Si", 0.4995, 0.9957, 0.3599], ["Si", 0.5948, 0.6994, 0.3594], ["Si", 0.6988, 0.3993, 0.3585], ["Si", 0.799, 0.0953, 0.3604], ["Si", 0.8943, 0.8022, 0.3608], ["Si", 0.9967, 0.498, 0.3597], ["C", 0.15, 0.05, 0.3234], ["C", 0.45, 0.15, 0.3234], ["C", 0.35, 0.45, 0.3234], ["C", 0.65, 0.55, 0.3234], ["C", 0.55, 0.85, 0.3234], ["C", 0.85, 0.95, 0.3234], ["C", 0.75, 0.25, 0.3234], ["C", 0.05, 0.35, 0.3234], ["C", 0.95, 0.65, 0.3234], ["C", 0.25, 0.75, 0.3234], ["Si", 0.0, 0.0, 0.2874], ["Si", 0.3, 0.1, 0.2874], ["Si", 0.2, 0.4, 0.2874], ["Si", 0.5, 0.5, 0.2874], ["Si", 0.4, 0.8, 0.2874], ["Si", 0.7, 0.9, 0.2874], ["Si", 0.6, 0.2, 0.2874], ["Si", 0.9, 0.3, 0.2874], ["Si", 0.8, 0.6, 0.2874], ["Si", 0.1, 0.7, 0.2874], ["C", 0.25, 0.25, 0.2515], ["C", 0.35, 0.95, 0.2515], ["C", 0.45, 0.65, 0.2515], ["C", 0.55, 0.35, 0.2515], ["C", 0.65, 0.05, 0.2515], ["C", 0.75, 0.75, 0.2515], ["C", 0.85, 0.45, 0.2515], ["C", 0.95, 0.15, 0.2515], ["C", 0.05, 0.85, 0.2515], ["C", 0.15, 0.55, 0.2515], ["Si", 0.1, 0.2, 0.2156], ["Si", 0.2, 0.9, 0.2156], ["Si", 0.3, 0.6, 0.2156], ["Si", 0.4, 0.3, 0.2156], ["Si", 0.5, 1.0, 0.2156], ["Si", 0.6, 0.7, 0.2156], ["Si", 0.7, 0.4, 0.2156], ["Si", 0.8, 0.1, 0.2156], ["Si", 0.9, 0.8, 0.2156], ["Si", 1.0, 0.5, 0.2156], ["C", 0.15, 0.05, 0.1796], ["C", 0.45, 0.15, 0.1796], ["C", 0.35, 0.45, 0.1796], ["C", 0.65, 0.55, 0.1796], ["C", 0.55, 0.85, 0.1796], ["C", 0.85, 0.95, 0.1796], ["C", 0.75, 0.25, 0.1796], ["C", 0.05, 0.35, 0.1796], ["C", 0.95, 0.65, 0.1796], ["C", 0.25, 0.75, 0.1796], ["Si", 0.0, 0.0, 0.1437], ["Si", 0.3, 0.1, 0.1437], ["Si", 0.2, 0.4, 0.1437], ["Si", 0.5, 0.5, 0.1437], ["Si", 0.4, 0.8, 0.1437], ["Si", 0.7, 0.9, 0.1437], ["Si", 0.6, 0.2, 0.1437], ["Si", 0.9, 0.3, 0.1437], ["Si", 0.8, 0.6, 0.1437], ["Si", 0.1, 0.7, 0.1437], ["C", 0.25, 0.25, 0.1078], ["C", 0.35, 0.95, 0.1078], ["C", 0.45, 0.65, 0.1078], ["C", 0.55, 0.35, 0.1078], ["C", 0.65, 0.05, 0.1078], ["C", 0.75, 0.75, 0.1078], ["C", 0.85, 0.45, 0.1078], ["C", 0.95, 0.15, 0.1078], ["C", 0.05, 0.85, 0.1078], ["C", 0.15, 0.55, 0.1078], ["Si", 0.0976, 0.2034, 0.0717], ["Si", 0.1998, 0.9012, 0.074], ["Si", 0.3013, 0.599, 0.0687], ["Si", 0.3981, 0.3035, 0.0711], ["Si", 0.4992, 0.002, 0.0741], ["Si", 0.5992, 0.6979, 0.0709], ["Si", 0.7039, 0.3998, 0.0721], ["Si", 0.7996, 0.0995, 0.0736], ["Si", 0.9002, 0.8005, 0.0723], ["Si", 0.0001, 0.5007, 0.0689], ["C", 0.1489, 0.0501, 0.0396], ["C", 0.4485, 0.1495, 0.0394], ["C", 0.3502, 0.4491, 0.0282], ["C", 0.6582, 0.5459, 0.0349], ["C", 0.5454, 0.8556, 0.0392], ["C", 0.8465, 0.951, 0.0384], ["C", 0.7527, 0.2463, 0.0387], ["C", 0.0447, 0.3491, 0.031], ["C", 0.9559, 0.6571, 0.0336], ["C", 0.2499, 0.7571, 0.0376], ["Si", 0.9988, 0.0002, 0.0052], ["Si", 0.3002, 0.0964, 0.0054], ["Si", 0.1975, 0.374, 0.9913], ["Si", 0.5317, 0.4525, 0.9958], ["Si", 0.394, 0.8211, 0.0032], ["Si", 0.6911, 0.9144, 0.0036], ["Si", 0.5973, 0.2063, 0.0043], ["Si", 0.8915, 0.2718, 0.9969], ["Si", 0.8014, 0.6288, 0.9983], ["Si", 0.1046, 0.728, 0.9983], ["N", 0.3162, 0.5435, 0.8842], ["Si", 0.8706, 0.9254, 0.5111], ["O", 0.327, 0.542, 0.7917], ["N", 0.8998, 0.025, 0.7898], ["O", 0.5833, 0.3251, 0.5513], ["O", 0.9669, 0.5588, 0.812], ["O", 0.3394, 0.0606, 0.7039], ["Si", 0.7819, 0.5049, 0.6562], ["N", 0.53, 0.1574, 0.6205], ["N", 0.8178, 0.9908, 0.8808], ["O", 0.9187, 0.5832, 0.6385], ["O", 0.7323, 0.4033, 0.7871], ["O", 0.8214, 0.7354, 0.8531], ["O", 0.6088, 0.9078, 0.8278], ["Si", 0.705, 0.4269, 0.5681], ["O", 0.5489, 0.3113, 0.7215], ["O", 0.976, 0.2179, 0.8498], ["Si", 0.7506, 0.4502, 0.9278], ["Si", 0.5742, 0.8796, 0.777], ["O", 0.7992, 0.0102, 0.5489], ["O", 0.8434, 0.3831, 0.539], ["O", 0.2602, 0.2256, 0.9753], ["Si", 0.9785, 0.6897, 0.8436], ["O", 0.7055, 0.0512, 0.678], ["O", 0.199, 0.6162, 0.643], ["Hf", 0.5213, 0.1375, 0.6906], ["O", 0.5824, 0.0241, 0.7496], ["O", 0.8593, 0.5517, 0.954], ["O", 0.2326, 0.9493, 0.5331], ["O", 0.6037, 0.7796, 0.8971], ["O", 0.0628, 0.1827, 0.535], ["O", 0.3761, 0.4008, 0.5994], ["O", 0.8946, 0.1419, 0.6221], ["O", 0.5143, 0.8421, 0.4589], ["O", 0.0664, 0.8158, 0.822], ["Hf", 0.1968, 0.4857, 0.5905], ["O", 0.2098, 0.6808, 0.5573], ["O", 0.942, 0.6406, 0.4553], ["O", 0.3445, 0.9609, 0.9781], ["N", 0.5937, 0.517, 0.9452], ["Hf", 0.028, 0.7063, 0.6752], ["O", 0.3397, 0.1882, 0.5504], ["O", 0.6429, 0.0588, 0.9793], ["O", 0.6495, 0.5473, 0.4565], ["Si", 0.0518, 0.1728, 0.6328], ["Si", 0.6658, 0.3562, 0.8352], ["O", 0.1867, 0.662, 0.9587], ["Si", 0.6501, 0.4303, 0.7386], ["Si", 0.8505, 0.106, 0.8397], ["O", 0.0814, 0.1088, 0.6828], ["Si", 0.5881, 0.6956, 0.9412], ["O", 0.4411, 0.7251, 0.6245], ["O", 0.7364, 0.247, 0.4558], ["O", 0.7479, 0.4352, 0.8755], ["O", 0.6579, 0.6182, 0.6566], ["Si", 0.1991, 0.0989, 0.5541], ["N", 0.7195, 0.7671, 0.9749], ["O", 0.4351, 0.7902, 0.775], ["Hf", 0.9498, 0.4577, 0.7582], ["O", 0.2129, 0.8504, 0.6688], ["O", 0.1263, 0.924, 0.744], ["O", 0.2387, 0.3226, 0.8363], ["O", 0.042, 0.8682, 0.9768], ["O", 0.6477, 0.5886, 0.5714], ["O", 0.9096, 0.8596, 0.6879], ["O", 0.0463, 0.6338, 0.8889], ["N", 0.2244, 0.7543, 0.4668], ["O", 0.7074, 0.1964, 0.8369], ["O", 0.3554, 0.6554, 0.7079], ["O", 0.9595, 0.1331, 0.9767], ["Si", 0.3211, 0.7162, 0.6602], ["O", 0.0615, 0.297, 0.7713], ["O", 0.0003, 0.8247, 0.5226], ["O", 0.1076, 0.4446, 0.5333], ["O", 0.9981, 0.3336, 0.4666], ["O", 0.9234, 0.0299, 0.4726], ["Si", 0.606, 0.6972, 0.6125], ["O", 0.7964, 0.3107, 0.9536], ["Si", 0.0645, 0.9568, 0.7932], ["Si", 0.1135, 0.232, 0.818], ["O", 0.3604, 0.4504, 0.457], ["O", 0.5049, 0.3901, 0.8367], ["O", 0.4513, 0.1512, 0.4557], ["O", 0.5613, 0.5627, 0.7507], ["O", 0.158, 0.0737, 0.605], ["Si", 0.4564, 0.2623, 0.5823], ["O", 0.6701, 0.8467, 0.6076], ["O", 0.1353, 0.4274, 0.9452], ["O", 0.4425, 0.7167, 0.9659], ["O", 0.0956, 0.3317, 0.6233], ["N", 0.7945, 0.4468, 0.7083], ["Si", 0.7165, 0.8589, 0.8652], ["O", 0.7418, 0.3901, 0.6193], ["O", 0.7547, 0.8454, 0.4815], ["O", 0.1711, 0.065, 0.4543], ["Hf", 0.7175, 0.0476, 0.6092], ["Si", 0.1909, 0.995, 0.6999], ["Si", 0.1776, 0.5647, 0.9136], ["O", 0.1668, 0.0732, 0.8133], ["Si", 0.1688, 0.7974, 0.5232], ["O", 0.7066, 0.8027, 0.7546], ["Si", 0.3448, 0.4542, 0.8388], ["Si", 0.9958, 0.3317, 0.5222], ["O", 0.0508, 0.5993, 0.7267], ["Si", 0.4143, 0.6339, 0.7574], ["Hf", 0.8003, 0.9623, 0.7302]]}, "structure_after_r2scan": {"lattice_angstrom": [[8.708, 4.354, 0.0], [-4.354, 8.708, 0.0], [0.0, 0.0, 30.296]], "sites_fractional": [["Si", 0.0255, 0.0182, 0.4301], ["Si", 0.3137, 0.1026, 0.4273], ["Si", 0.2261, 0.4093, 0.4272], ["Si", 0.507, 0.501, 0.4292], ["Si", 0.3781, 0.7958, 0.4326], ["Si", 0.6722, 0.876, 0.4362], ["Si", 0.5988, 0.1966, 0.4291], ["Si", 0.8848, 0.2927, 0.4301], ["Si", 0.7968, 0.5973, 0.4296], ["Si", 0.0905, 0.7005, 0.4323], ["C", 0.2527, 0.2541, 0.3945], ["C", 0.3482, 0.9471, 0.3941], ["C", 0.4439, 0.6495, 0.3958], ["C", 0.5514, 0.3492, 0.3943], ["C", 0.6519, 0.0399, 0.3983], ["C", 0.7433, 0.7473, 0.3956], ["C", 0.8482, 0.4467, 0.3952], ["C", 0.9526, 0.1534, 0.3939], ["C", 0.0463, 0.8535, 0.3969], ["C", 0.1476, 0.5504, 0.3965], ["Si", 0.0999, 0.2028, 0.3585], ["Si", 0.1976, 0.8999, 0.3592], ["Si", 0.2997, 0.6, 0.3589], ["Si", 0.4036, 0.3022, 0.3581], ["Si", 0.5013, 0.9958, 0.3599], ["Si", 0.5962, 0.6997, 0.3593], ["Si", 0.7004, 0.3994, 0.3586], ["Si", 0.8003, 0.0958, 0.3602], ["Si", 0.8959, 0.802, 0.3605], ["Si", 0.9978, 0.498, 0.3596], ["C", 0.15, 0.05, 0.3234], ["C", 0.45, 0.15, 0.3234], ["C", 0.35, 0.45, 0.3234], ["C", 0.65, 0.55, 0.3234], ["C", 0.55, 0.85, 0.3234], ["C", 0.85, 0.95, 0.3234], ["C", 0.75, 0.25, 0.3234], ["C", 0.05, 0.35, 0.3234], ["C", 0.95, 0.65, 0.3234], ["C", 0.25, 0.75, 0.3234], ["Si", 0.0, 0.0, 0.2874], ["Si", 0.3, 0.1, 0.2874], ["Si", 0.2, 0.4, 0.2874], ["Si", 0.5, 0.5, 0.2874], ["Si", 0.4, 0.8, 0.2874], ["Si", 0.7, 0.9, 0.2874], ["Si", 0.6, 0.2, 0.2874], ["Si", 0.9, 0.3, 0.2874], ["Si", 0.8, 0.6, 0.2874], ["Si", 0.1, 0.7, 0.2874], ["C", 0.25, 0.25, 0.2515], ["C", 0.35, 0.95, 0.2515], ["C", 0.45, 0.65, 0.2515], ["C", 0.55, 0.35, 0.2515], ["C", 0.65, 0.05, 0.2515], ["C", 0.75, 0.75, 0.2515], ["C", 0.85, 0.45, 0.2515], ["C", 0.95, 0.15, 0.2515], ["C", 0.05, 0.85, 0.2515], ["C", 0.15, 0.55, 0.2515], ["Si", 0.1, 0.2, 0.2156], ["Si", 0.2, 0.9, 0.2156], ["Si", 0.3, 0.6, 0.2156], ["Si", 0.4, 0.3, 0.2156], ["Si", 0.5, 1.0, 0.2156], ["Si", 0.6, 0.7, 0.2156], ["Si", 0.7, 0.4, 0.2156], ["Si", 0.8, 0.1, 0.2156], ["Si", 0.9, 0.8, 0.2156], ["Si", 1.0, 0.5, 0.2156], ["C", 0.15, 0.05, 0.1796], ["C", 0.45, 0.15, 0.1796], ["C", 0.35, 0.45, 0.1796], ["C", 0.65, 0.55, 0.1796], ["C", 0.55, 0.85, 0.1796], ["C", 0.85, 0.95, 0.1796], ["C", 0.75, 0.25, 0.1796], ["C", 0.05, 0.35, 0.1796], ["C", 0.95, 0.65, 0.1796], ["C", 0.25, 0.75, 0.1796], ["Si", 0.0, 0.0, 0.1437], ["Si", 0.3, 0.1, 0.1437], ["Si", 0.2, 0.4, 0.1437], ["Si", 0.5, 0.5, 0.1437], ["Si", 0.4, 0.8, 0.1437], ["Si", 0.7, 0.9, 0.1437], ["Si", 0.6, 0.2, 0.1437], ["Si", 0.9, 0.3, 0.1437], ["Si", 0.8, 0.6, 0.1437], ["Si", 0.1, 0.7, 0.1437], ["C", 0.25, 0.25, 0.1078], ["C", 0.35, 0.95, 0.1078], ["C", 0.45, 0.65, 0.1078], ["C", 0.55, 0.35, 0.1078], ["C", 0.65, 0.05, 0.1078], ["C", 0.75, 0.75, 0.1078], ["C", 0.85, 0.45, 0.1078], ["C", 0.95, 0.15, 0.1078], ["C", 0.05, 0.85, 0.1078], ["C", 0.15, 0.55, 0.1078], ["Si", 0.098, 0.2025, 0.0715], ["Si", 0.2004, 0.9007, 0.0737], ["Si", 0.3016, 0.5992, 0.0687], ["Si", 0.3989, 0.3021, 0.071], ["Si", 0.4996, 0.0008, 0.0739], ["Si", 0.5996, 0.6982, 0.0709], ["Si", 0.7044, 0.3997, 0.072], ["Si", 0.7999, 0.0991, 0.0735], ["Si", 0.9007, 0.8009, 0.0721], ["Si", 0.0009, 0.5007, 0.0688], ["C", 0.1495, 0.0495, 0.0392], ["C", 0.4495, 0.1482, 0.0391], ["C", 0.352, 0.4484, 0.0282], ["C", 0.6601, 0.5464, 0.0344], ["C", 0.5467, 0.8551, 0.0385], ["C", 0.8475, 0.9512, 0.038], ["C", 0.7531, 0.2461, 0.0384], ["C", 0.0458, 0.3495, 0.0302], ["C", 0.9581, 0.6575, 0.0334], ["C", 0.2519, 0.7566, 0.0366], ["Si", 0.9997, 0.0002, 0.0049], ["Si", 0.301, 0.0949, 0.0053], ["Si", 0.2025, 0.3717, 0.9923], ["Si", 0.533, 0.4529, 0.9962], ["Si", 0.3961, 0.8213, 0.0025], ["Si", 0.6929, 0.914, 0.0034], ["Si", 0.5986, 0.2025, 0.0044], ["Si", 0.8929, 0.2708, 0.9972], ["Si", 0.8049, 0.6292, 0.9984], ["Si", 0.106, 0.7291, 0.998], ["N", 0.332, 0.5493, 0.8837], ["Si", 0.8789, 0.9223, 0.5099], ["O", 0.349, 0.5409, 0.7927], ["N", 0.9229, 0.0203, 0.7925], ["O", 0.6086, 0.3176, 0.5515], ["O", 0.9717, 0.5619, 0.8077], ["O", 0.3646, 0.0553, 0.7024], ["Si", 0.8053, 0.4963, 0.6567], ["N", 0.5539, 0.1505, 0.6205], ["N", 0.8353, 0.9833, 0.8809], ["O", 0.941, 0.5764, 0.6386], ["O", 0.7503, 0.3884, 0.7876], ["O", 0.8407, 0.7391, 0.8521], ["O", 0.6255, 0.9085, 0.8277], ["Si", 0.7299, 0.419, 0.5688], ["O", 0.569, 0.3088, 0.7207], ["O", 0.9955, 0.214, 0.8521], ["Si", 0.7552, 0.4506, 0.9284], ["Si", 0.5953, 0.8777, 0.7768], ["O", 0.81, 0.0074, 0.5482], ["O", 0.8677, 0.3783, 0.5392], ["O", 0.2621, 0.2238, 0.9749], ["Si", 0.9937, 0.6855, 0.8413], ["O", 0.733, 0.0464, 0.6785], ["O", 0.2251, 0.6106, 0.6417], ["Hf", 0.5467, 0.1329, 0.6907], ["O", 0.6057, 0.0205, 0.7492], ["O", 0.8631, 0.5542, 0.9531], ["O", 0.2487, 0.9442, 0.5305], ["O", 0.6164, 0.7693, 0.8952], ["O", 0.0868, 0.1765, 0.5332], ["O", 0.3973, 0.3949, 0.5969], ["O", 0.9214, 0.1325, 0.6203], ["O", 0.519, 0.8423, 0.4573], ["O", 0.0873, 0.8088, 0.8209], ["Hf", 0.2182, 0.4802, 0.5888], ["O", 0.2199, 0.6775, 0.5559], ["O", 0.9442, 0.6409, 0.4537], ["O", 0.346, 0.961, 0.9772], ["N", 0.5962, 0.5153, 0.9445], ["Hf", 0.055, 0.6932, 0.6756], ["O", 0.3662, 0.1783, 0.5493], ["O", 0.6451, 0.0575, 0.9778], ["O", 0.6505, 0.5479, 0.4551], ["Si", 0.0775, 0.1656, 0.6316], ["Si", 0.6837, 0.3515, 0.8364], ["O", 0.1845, 0.667, 0.9564], ["Si", 0.672, 0.4234, 0.7395], ["Si", 0.8703, 0.1041, 0.8414], ["O", 0.1068, 0.1023, 0.6817], ["Si", 0.5924, 0.6945, 0.9412], ["O", 0.4667, 0.7207, 0.6246], ["O", 0.7397, 0.2475, 0.4546], ["O", 0.7606, 0.4371, 0.8756], ["O", 0.6799, 0.6076, 0.6573], ["Si", 0.223, 0.093, 0.5528], ["N", 0.7221, 0.7669, 0.974], ["O", 0.457, 0.7871, 0.7735], ["Hf", 0.9739, 0.4458, 0.7572], ["O", 0.2376, 0.8424, 0.6705], ["O", 0.1523, 0.9292, 0.7457], ["O", 0.2563, 0.3231, 0.8383], ["O", 0.0424, 0.8685, 0.9761], ["O", 0.6733, 0.5812, 0.572], ["O", 0.9384, 0.8466, 0.6915], ["O", 0.0637, 0.618, 0.884], ["N", 0.2297, 0.7521, 0.4649], ["O", 0.7262, 0.1916, 0.8403], ["O", 0.3817, 0.6438, 0.7075], ["O", 0.9595, 0.1324, 0.976], ["Si", 0.3464, 0.7091, 0.6603], ["O", 0.0837, 0.2846, 0.7731], ["O", 0.0107, 0.8235, 0.5205], ["O", 0.1344, 0.4352, 0.5308], ["O", 0.0082, 0.3306, 0.4656], ["O", 0.9266, 0.0292, 0.4717], ["Si", 0.6319, 0.6893, 0.6133], ["O", 0.8003, 0.311, 0.9531], ["Si", 0.0902, 0.9544, 0.795], ["Si", 0.134, 0.2265, 0.8208], ["O", 0.3622, 0.4506, 0.4557], ["O", 0.5212, 0.3832, 0.8377], ["O", 0.4532, 0.1517, 0.454], ["O", 0.5861, 0.5573, 0.7528], ["O", 0.1846, 0.0678, 0.6039], ["Si", 0.4801, 0.2549, 0.5818], ["O", 0.6996, 0.8377, 0.6092], ["O", 0.1546, 0.4257, 0.9437], ["O", 0.4448, 0.7215, 0.9632], ["O", 0.1192, 0.3251, 0.6218], ["N", 0.8169, 0.4379, 0.709], ["Si", 0.7278, 0.8531, 0.8655], ["O", 0.7675, 0.381, 0.6198], ["O", 0.76, 0.8453, 0.4807], ["O", 0.1732, 0.063, 0.4525], ["Hf", 0.7413, 0.0402, 0.6095], ["Si", 0.216, 0.99, 0.7001], ["Si", 0.1886, 0.5635, 0.9143], ["O", 0.1896, 0.0684, 0.8175], ["Si", 0.1798, 0.7938, 0.5215], ["O", 0.729, 0.7994, 0.7557], ["Si", 0.3649, 0.4511, 0.839], ["Si", 0.0179, 0.3253, 0.5212], ["O", 0.0836, 0.5762, 0.7246], ["Si", 0.4389, 0.6292, 0.7574], ["Hf", 0.8255, 0.9554, 0.7305]]}, "definitions": "The barrier for holes is the channel's valence edge less the insulator's, and that for electrons is the insulator's conduction edge less the channel's. By our own rule, the glass's valence edge passes over one filled level for every 20 anions, which in oxides usually puts it 0.2 to 0.7 eV under the highest, and with nitrogen can put it further. Its conduction edge passes over up to as many empty levels that are spread over fewer than ten atoms.", "run_times": ["r²SCAN and HSE06 on the channel's crystal in our DFT code (8 atoms): 9 s on 16 vCPUs (AMD EPYC).", "melt, quench and vibrations of the glass with PET-MAD, 6 runs (116 atoms): 3,209 to 3,481 s each on 4 vCPUs (AMD EPYC).", "r²SCAN relaxation of the glass in our DFT code, 6 runs (116 atoms): 228 to 942 s each on 16 vCPUs (AMD EPYC, Intel Xeon).", "levels of the glass in our DFT code, once with HSE06 and twice with dielectric-dependent PBE0, 6 runs (116 atoms): 462 to 1,252 s each on 16 vCPUs (AMD EPYC, Intel Xeon).", "melt and quench of the insulator on the channel with PET-MAD, 10 runs (236 atoms): 994 to 2,784 s each on 16 vCPUs (AMD EPYC).", "r²SCAN relaxation of the stack in our DFT code, 10 runs (236 atoms): 103 to 239 s each on 16 vCPUs (AMD EPYC, Intel Xeon)."]}